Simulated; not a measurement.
{"formula": "Sc5ZrAg4", "space_group": "P4/mmm", "property": "relaxed structure and formation energy", "method": {"name": "r²SCAN", "program": "dft", "known_error": "On alloys and other crystals with few anions or none in our tests, it missed measured formation enthalpies by 0.05 eV per atom and volumes by 1.5% on average. Its competing phases and elements may have used any of our builds. Put on one zero, their energies agreed within 0.13 meV per atom in nine of ten, but about one magnetic run in fifty ended in another state."}, "notes": ["A learned potential took the relaxation's first steps, and DFT finished it. No distortion of lower symmetry was looked for, except any that an order of spins or orbitals brings, so the crystal may be unstable against one.", "The hull is built from a list of measured and predicted phases of these elements, in the same method. Most of those were relaxed by a learned potential and then loosely by DFT, which in a few left the potential's cell as it was.", "In our tests the cohesive energies of 22 transition metals missed by 0.4 eV per atom on average, and a compound carries its elements' errors in proportion.", "The states at the Fermi level are averaged over about 0.1 eV.", "A label such as Sc1 counts that element's sites, in the structure's order.", "The formation energy is relative to hcp Sc (ferromagnetic in r²SCAN, unlike the real metal; the moments lower that metal by about 40 meV per Sc atom), ω-Zr (lower in r²SCAN than its usual form) and fcc Ag.", "Our list of phases has no other structure of this formula, so none was compared."], "structure": {"cell": {"a": 3.36, "c": 18.332}, "sites": [["Sc", "1a", 0, 0, 0], ["Sc", "2g", 0, 0, 0.1905], ["Sc", "2g", 0, 0, 0.3828], ["Zr", "1d", 0.5, 0.5, 0.5], ["Ag", "2h", 0.5, 0.5, 0.0945], ["Ag", "2h", 0.5, 0.5, 0.2865]], "relaxed_in": "r²SCAN", "before_relaxation": {"source": "a calculated one from the Alexandria database", "space_group": "P4/mmm", "cell": {"a": 3.375, "c": 18.347}, "sites": [["Sc", "1a", 0, 0, 0], ["Sc", "2g", 0, 0, 0.1918], ["Sc", "2g", 0, 0, 0.3849], ["Zr", "1d", 0.5, 0.5, 0.5], ["Ag", "2h", 0.5, 0.5, 0.0954], ["Ag", "2h", 0.5, 0.5, 0.2877]]}}, "values": {"formation_energy_eV_per_atom": -0.203, "energy_above_hull_meV_per_atom": 17, "cohesive_energy_eV_per_atom": 3.93, "band_gap_eV": 0.0, "states_at_fermi_level_per_eV_per_atom": 0.81, "unenhanced_sommerfeld_coefficient_mJ_per_K2_per_mol_of_atoms": 1.91, "density_g_per_cm3": 6.0, "volume_Å3_per_atom": 20.7, "magnetic_order": "none", "list_of_orders": [{"order": "spins opposed in all of the Zr–Zr pairs at 3.35 Å and all at 18.40 Å (0.4 μB on Zr)", "energy_meV_per_magnetic_atom": -4.0}, {"order": "spins opposed in all of the Zr–Zr pairs at 3.35 Å and none at 18.40 Å (0.3 μB on Zr)", "energy_meV_per_magnetic_atom": -1.9}, {"order": "no moments", "energy_meV_per_magnetic_atom": 0}], "dimensions_of_bonding": 3, "is_polar": false, "nearest_neighbours_Å": {"Sc–Ag": 2.94, "Sc–Zr": 3.2}, "neighbours": {"Sc1": "8 Ag at 2.94 Å and 6 Sc (4 at 3.36 and 2 at 3.49 Å)", "Sc2": "8 Ag at 2.96 Å and 6 Sc (4 at 3.36, 1 at 3.49 and 1 at 3.53 Å)", "Sc3": "4 Ag at 2.96 Å, 4 Zr at 3.20 Å and 5 Sc (4 at 3.36 and 1 at 3.53 Å)", "Zr": "8 Sc at 3.20 Å and 4 Zr at 3.36 Å [cuboctahedron]", "Ag1": "8 Sc (4 at 2.94 and 4 at 2.96 Å) and 4 Ag at 3.36 Å", "Ag2": "8 Sc at 2.96 Å and 4 Ag at 3.36 Å"}, "shortest_distances_of_other_pairs_Å": {"Zr–Ag": 3.91}, "lowest_mixture_of_other_formulas": [{"formula": "ScAg", "space_group": "Pm-3m", "share_of_atoms": 0.625, "formation_energy_eV_per_atom": -0.266, "structure_is_from": "the Materials Project"}, {"formula": "Sc2Ag", "space_group": "Fd-3m", "share_of_atoms": 0.263, "formation_energy_eV_per_atom": -0.195, "structure_is_from": "Alexandria"}, {"formula": "ScZr8", "space_group": "P6/mmm", "share_of_atoms": 0.113, "formation_energy_eV_per_atom": -0.02, "structure_is_by_analogy": true}], "energy_above_that_mixture_meV_per_atom": 17}, "notes_on_the_results": {"notes": ["No state is clearly lower than this one, of those found from eight collinear starts. The list's distances and energies, per Zr, are from rougher runs with fewer k-points, on the structure relaxed from parallel spins. With the two compared states relaxed and with the full k-points, the lowest of them lies 0.1 meV per Zr below this state, which is too little to count."]}, "run_times": {"relaxation_and_ground_state": ["The learned potential PET-MAD, first guess at the structure, which DFT may not use (10 atoms): 13 s on 4 vCPUs (AMD EPYC).", "r²SCAN single point, 10 runs (10 atoms): from 11 s (200 k-points, light settings) to 24 s (512 k-points) on 4 vCPUs (AMD EPYC), summing to 2.9 min.", "r²SCAN single point, 7 runs (20 atoms, spin-polarised): from 14 s (81 k-points, light settings) to 70 s (256 k-points) on 16 vCPUs (AMD EPYC), summing to 4.0 min.", "r²SCAN relaxation, 3 runs: from 9 s (10 atoms, 196 k-points, 4 steps) to 83 s (20 atoms, 256 k-points, spin-polarised, 5 steps) on 16 vCPUs (AMD EPYC), summing to 1.8 min.", "r²SCAN single point with band energies (10 atoms, 256 k-points, bands at 126 k-points): 13 s on 16 vCPUs (AMD EPYC).", "Together these used 1.8 vCPU-hours."]}}